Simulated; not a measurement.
{"series": "Crystals in I4/mmm with 1 Cu and 2 X in the primitive cell: Hall coefficients", "what_changes": "the element X, and at times its site or the structure's type", "about": "These values are gathered from the members' own records, and the series may have further members that aren't given here. A pair of members is compared in the methods that have both. The methods disagree on it if two put it in opposite orders, each by more than any stated margin, and it's otherwise too close to tell if one is within that margin. Signs are counted likewise. A percentage is null where the mean size is within the margin. Agreement between methods doesn't show that they're right.", "quantities": [{"quantity": "the mean weak-field Hall coefficient at 295 K, for equal mean free paths, in 1e-10 m³/C", "methods_and_checks": ["Plane-wave PAW DFT, on perfect crystals at zero pressure, some of which may really be disordered, or stable only at another pressure or temperature. The main method is r²SCAN. Every method takes the main one's 0 K lattice. The transport is semiclassical, and the scattering isn't calculated: all states are assumed to have equal paths. The mean is a third of the Hall tensor's trace, and is negative for electrons. Our Hall coefficients missed their lab check, which was fixed beforehand for equal paths. In 15 nonmagnetic compounds at room temperature, two of them silicides and none an aluminide, the main method's differed from the measured ones by a median 59%, with one sign wrong, and 5 of 14 elements' signs were wrong too. For equal times the compounds' differed by 57%, with no sign wrong. With the phonons' own scattering they differed by 39%, with no sign wrong, in the 14 that gave a value. Most of the measurements are of films or were read off figures, and three doubtful ones were left out. Other studies of three of our worst misses, which we looked for only afterwards, differ from those used by up to tenfold and lie nearer to ours, so these figures may overstate our errors up to twofold."], "members": [{"member": "Ti2Cu (I4/mmm)", "note": "In HSE06 the program warned of a possible lower state, with a gap or unpaired spins, though true metals can get that warning too. None was searched for.", "r²SCAN": 4.09, "PBEsol": 1.52, "LAK": 4.64, "HSE06": 4.64}, {"member": "Zr2Cu (I4/mmm)", "note": "Its lattice has imaginary harmonic phonons at 295 K in PBEsol, of up to 0.49i meV. Whether the real crystal keeps this structure wasn't calculated. The mean Hall coefficient's sign depends on the scattering: r²SCAN's for equal paths is the opposite of that for equal times and the phonons' own scattering in r²SCAN and RPBE, and so may be wrong.", "r²SCAN": -3.14, "PBEsol": -3.55, "LAK": -2.66, "HSE06": -2.62, "r²SCAN with spin–orbit coupling": -3.2}, {"member": "Hf2Cu (I4/mmm)", "note": "For a field along at least one axis, the Hall coefficient's sign depends on the scattering. In r²SCAN its bands' parts of the mean Hall coefficient for equal paths nearly cancel, so unequal scattering could change even its sign.", "r²SCAN": 0.086, "PBEsol": -3.98, "LAK": 4.34, "HSE06": 2.44, "r²SCAN with spin–orbit coupling": -0.009}], "agreement": {"margin": 0.05, "all methods": {"on_each_member's_sign": {"agree": 2, "disagree": 1}, "on_each_pair's_order": {"agree": 2, "disagree": 1}}, "PBEsol against r²SCAN": {"on_each_member's_sign": {"agree": 2, "disagree": 1}, "on_each_pair's_order": {"agree": 2, "disagree": 1}, "mean_difference": -2.35, "mean_absolute_difference_as_percent_of_the_mean_size": 96.3, "mean_absolute_difference_in_changes_between_members_as_percent_of_their_mean_size": 50.6}, "LAK against r²SCAN": {"on_each_member's_sign": {"agree": 3, "disagree": 0}, "on_each_pair's_order": {"agree": 3, "disagree": 0}, "mean_difference": 1.76, "mean_absolute_difference_as_percent_of_the_mean_size": 72.2, "mean_absolute_difference_in_changes_between_members_as_percent_of_their_mean_size": 52.2}, "HSE06 against r²SCAN": {"on_each_member's_sign": {"agree": 3, "disagree": 0}, "on_each_pair's_order": {"agree": 3, "disagree": 0}, "mean_difference": 1.14, "mean_absolute_difference_as_percent_of_the_mean_size": 46.8, "mean_absolute_difference_in_changes_between_members_as_percent_of_their_mean_size": 25.4}, "r²SCAN with spin–orbit coupling against r²SCAN": {"on_each_member's_sign": {"agree": 1, "disagree": 0, "too_close_to_tell": 1}, "on_each_pair's_order": {"agree": 1, "disagree": 0}, "mean_difference": -0.0775, "mean_absolute_difference_as_percent_of_the_mean_size": 4.8, "mean_absolute_difference_in_changes_between_members_as_percent_of_their_mean_size": 1.1}}}, {"quantity": "the mean weak-field Hall coefficient at 295 K, for equal relaxation times, in 1e-10 m³/C", "methods_and_checks": ["Plane-wave PAW DFT, on perfect crystals at zero pressure, some of which may really be disordered, or stable only at another pressure or temperature. The main method is r²SCAN. Every method takes the main one's 0 K lattice. The transport is semiclassical, and the scattering isn't calculated: all states are assumed to have equal times. The mean is a third of the Hall tensor's trace, and is negative for electrons. Our Hall coefficients missed their lab check, which was fixed beforehand for equal paths. In 15 nonmagnetic compounds at room temperature, two of them silicides and none an aluminide, the main method's differed from the measured ones by a median 59%, with one sign wrong, and 5 of 14 elements' signs were wrong too. For equal times the compounds' differed by 57%, with no sign wrong. With the phonons' own scattering they differed by 39%, with no sign wrong, in the 14 that gave a value. Most of the measurements are of films or were read off figures, and three doubtful ones were left out. Other studies of three of our worst misses, which we looked for only afterwards, differ from those used by up to tenfold and lie nearer to ours, so these figures may overstate our errors up to twofold."], "members": [{"member": "Ti2Cu (I4/mmm)", "note": "In HSE06 the program warned of a possible lower state, with a gap or unpaired spins, though true metals can get that warning too. None was searched for.", "r²SCAN": 4.83, "PBEsol": 4.18, "LAK": 4.97, "HSE06": 4.93}, {"member": "Zr2Cu (I4/mmm)", "note": "Its lattice has imaginary harmonic phonons at 295 K in PBEsol, of up to 0.49i meV. Whether the real crystal keeps this structure wasn't calculated. The mean Hall coefficient's sign depends on the scattering: r²SCAN's for equal paths is the opposite of that for equal times and the phonons' own scattering in r²SCAN and RPBE, and so may be wrong.", "r²SCAN": 0.31, "PBEsol": -0.37, "LAK": 0.979, "HSE06": 0.852, "r²SCAN with spin–orbit coupling": 0.144}, {"member": "Hf2Cu (I4/mmm)", "note": "For a field along at least one axis, the Hall coefficient's sign depends on the scattering. In r²SCAN its bands' parts of the mean Hall coefficient for equal paths nearly cancel, so unequal scattering could change even its sign.", "r²SCAN": 4.14, "PBEsol": 0.207, "LAK": 6.09, "HSE06": 6.16, "r²SCAN with spin–orbit coupling": 1.74}], "agreement": {"margin": 0.05, "all methods": {"on_each_member's_sign": {"agree": 2, "disagree": 1}, "on_each_pair's_order": {"agree": 2, "disagree": 1}}, "PBEsol against r²SCAN": {"on_each_member's_sign": {"agree": 2, "disagree": 1}, "on_each_pair's_order": {"agree": 3, "disagree": 0}, "mean_difference": -1.75, "mean_absolute_difference_as_percent_of_the_mean_size": 56.7, "mean_absolute_difference_in_changes_between_members_as_percent_of_their_mean_size": 72.6}, "LAK against r²SCAN": {"on_each_member's_sign": {"agree": 3, "disagree": 0}, "on_each_pair's_order": {"agree": 2, "disagree": 1}, "mean_difference": 0.92, "mean_absolute_difference_as_percent_of_the_mean_size": 29.7, "mean_absolute_difference_in_changes_between_members_as_percent_of_their_mean_size": 40.0}, "HSE06 against r²SCAN": {"on_each_member's_sign": {"agree": 3, "disagree": 0}, "on_each_pair's_order": {"agree": 2, "disagree": 1}, "mean_difference": 0.887, "mean_absolute_difference_as_percent_of_the_mean_size": 28.7, "mean_absolute_difference_in_changes_between_members_as_percent_of_their_mean_size": 42.5}, "r²SCAN with spin–orbit coupling against r²SCAN": {"on_each_member's_sign": {"agree": 2, "disagree": 0}, "on_each_pair's_order": {"agree": 1, "disagree": 0}, "mean_difference": -1.28, "mean_absolute_difference_as_percent_of_the_mean_size": 57.7, "mean_absolute_difference_in_changes_between_members_as_percent_of_their_mean_size": 58.3}}}, {"quantity": "the mean weak-field Hall coefficient at 295 K, for the phonons' own scattering, in 1e-10 m³/C", "methods_and_checks": ["Plane-wave PAW DFT, on perfect crystals at zero pressure, some of which may really be disordered, or stable only at another pressure or temperature. The main method is r²SCAN. The linearised Boltzmann equation was solved at 295 K, at each functional's own 0 K lattice and without spin–orbit coupling, with harmonic phonons and their couplings from density-functional perturbation theory. It leaves out thermal expansion, anharmonicity, defects and all other scattering. The mean is a third of the Hall tensor's trace, and is negative for electrons. Our Hall coefficients missed their lab check, which was fixed beforehand for equal paths. In 15 nonmagnetic compounds at room temperature, two of them silicides and none an aluminide, the main method's differed from the measured ones by a median 59%, with one sign wrong, and 5 of 14 elements' signs were wrong too. For equal times the compounds' differed by 57%, with no sign wrong. With the phonons' own scattering they differed by 39%, with no sign wrong, in the 14 that gave a value. Most of the measurements are of films or were read off figures, and three doubtful ones were left out. Other studies of three of our worst misses, which we looked for only afterwards, differ from those used by up to tenfold and lie nearer to ours, so these figures may overstate our errors up to twofold."], "members": [{"member": "Ti2Cu (I4/mmm)", "note": "In HSE06 the program warned of a possible lower state, with a gap or unpaired spins, though true metals can get that warning too. None was searched for.", "r²SCAN": 5.85, "PBEsol": 4.38, "RPBE": 5.29}, {"member": "Zr2Cu (I4/mmm)", "note": "Its lattice has imaginary harmonic phonons at 295 K in PBEsol, of up to 0.49i meV. Whether the real crystal keeps this structure wasn't calculated. There's no value in PBEsol.", "r²SCAN": 2.29, "RPBE": 1.41}, {"member": "Hf2Cu (I4/mmm)", "r²SCAN": 7.41, "PBEsol": 1.63, "RPBE": 5.48}], "agreement": {"margin": 0.05, "all methods": {"on_each_member's_sign": {"agree": 3, "disagree": 0}, "on_each_pair's_order": {"agree": 2, "disagree": 1}}, "RPBE against r²SCAN": {"on_each_member's_sign": {"agree": 3, "disagree": 0}, "on_each_pair's_order": {"agree": 3, "disagree": 0}, "mean_difference": -1.12, "mean_absolute_difference_as_percent_of_the_mean_size": 21.7, "mean_absolute_difference_in_changes_between_members_as_percent_of_their_mean_size": 26.8}, "PBEsol against r²SCAN": {"on_each_member's_sign": {"agree": 2, "disagree": 0}, "on_each_pair's_order": {"agree": 0, "disagree": 1}, "mean_difference": -3.62, "mean_absolute_difference_as_percent_of_the_mean_size": 54.7, "mean_absolute_difference_in_changes_between_members_as_percent_of_their_mean_size": 276.3}}}, {"quantity": "the transverse magnetoresistance at 295 K, in 10 T and for a path of 10 nm, in %", "methods_and_checks": ["Plane-wave PAW DFT, on perfect crystals at zero pressure, some of which may really be disordered, or stable only at another pressure or temperature. The main method is r²SCAN. Every method takes the main one's 0 K lattice. The transport is semiclassical, and the scattering isn't calculated: all states are assumed to have equal paths. It's a mean over three axes at right angles, and has no lab check."], "members": [{"member": "Ti2Cu (I4/mmm)", "note": "In HSE06 the program warned of a possible lower state, with a gap or unpaired spins, though true metals can get that warning too. None was searched for.", "r²SCAN": 0.7, "PBEsol": 0.83, "LAK": 0.58, "HSE06": 0.57}, {"member": "Zr2Cu (I4/mmm)", "note": "Its lattice has imaginary harmonic phonons at 295 K in PBEsol, of up to 0.49i meV. Whether the real crystal keeps this structure wasn't calculated.", "r²SCAN": 2.1, "PBEsol": 2.0, "LAK": 2.3, "HSE06": 2.4, "r²SCAN with spin–orbit coupling": 1.8}, {"member": "Hf2Cu (I4/mmm)", "r²SCAN": 2.1, "PBEsol": 2.1, "LAK": 1.4, "HSE06": 1.7, "r²SCAN with spin–orbit coupling": 1.3}], "agreement": {"margin": 0.01, "all methods": {"on_each_member's_sign": {"agree": 3, "disagree": 0}, "on_each_pair's_order": {"agree": 2, "disagree": 1}}, "PBEsol against r²SCAN": {"on_each_member's_sign": {"agree": 3, "disagree": 0}, "on_each_pair's_order": {"agree": 2, "disagree": 0, "too_close_to_tell": 1}, "mean_difference": 0.01, "mean_absolute_difference_as_percent_of_the_mean_size": 4.7, "mean_absolute_difference_in_changes_between_members_as_percent_of_their_mean_size": 16.4}, "LAK against r²SCAN": {"on_each_member's_sign": {"agree": 3, "disagree": 0}, "on_each_pair's_order": {"agree": 2, "disagree": 0, "too_close_to_tell": 1}, "mean_difference": -0.207, "mean_absolute_difference_as_percent_of_the_mean_size": 20.8, "mean_absolute_difference_in_changes_between_members_as_percent_of_their_mean_size": 64.3}, "HSE06 against r²SCAN": {"on_each_member's_sign": {"agree": 3, "disagree": 0}, "on_each_pair's_order": {"agree": 2, "disagree": 0, "too_close_to_tell": 1}, "mean_difference": -0.0767, "mean_absolute_difference_as_percent_of_the_mean_size": 16.9, "mean_absolute_difference_in_changes_between_members_as_percent_of_their_mean_size": 50.0}, "r²SCAN with spin–orbit coupling against r²SCAN": {"on_each_member's_sign": {"agree": 2, "disagree": 0}, "on_each_pair's_order": {"agree": 0, "disagree": 0, "too_close_to_tell": 1}, "mean_difference": -0.55, "mean_absolute_difference_as_percent_of_the_mean_size": 26.2, "mean_absolute_difference_in_changes_between_members_as_percent_of_their_mean_size": null}}}]}